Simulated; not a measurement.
{"formula": "BaMg2Hf2O7", "space_group": "I4/mmm", "property": "Seebeck coefficient against doping and temperature", "of": {"carriers": "electrons"}, "method": {"name": "Boltzmann equation at a constant relaxation time, on r²SCAN's bands with spin–orbit coupling", "program": "The DFT code and BoltzTraP2 26.3.1", "known_error": "In our only tests with gaps over 1 eV in r²SCAN, on three oxides and TiCoSb, whose gaps reach 2.2 eV, it fell short of all 14 measured coefficients, typically by a third. Our checks add no k-points between the lines that a note describes, so a value can occasionally be off by several times what they show, above all where many bands cross near an edge, as in a supercell."}, "notes": ["Each mass is that of one parabolic band with as many electrons and the same conductivity or Seebeck coefficient.", "The values without an axis are for grains of all orientations side by side.", "While one sign of carrier conducts, the coefficient depends on how the relaxation time changes with energy, and not on its length. The second set of values has scattering in proportion to the density of states, which in doped crystals missed measurements by more, nearly always falling short, and sometimes had the wrong sign.", "Doping only moves the Fermi level in the static crystal's bands, which is crude at 10²¹ per cm³. Phonon drag and polarons are left out, and whether the crystal can be so doped or so heated isn't calculated.", "The remaining notes are on the crystal's structure and ground state.", "The gap in r²SCAN is typically 20 to 30% too narrow, by our tests."], "caution": "Some of these results are doubtful; see the notes after them.", "structure": {"cell": {"a": 4.163, "c": 17.52}, "sites": [["Ba", "2a", 0, 0, 0], ["Mg", "4d", 0, 0.5, 0.25], ["Hf", "4e", 0, 0, 0.3823], ["O", "2b", 0, 0, 0.5], ["O", "4e", 0, 0, 0.2631], ["O", "8g", 0, 0.5, 0.1223]], "relaxed_in": "r²SCAN", "starting_structure": "a calculated one from the Alexandria database"}, "values": {"net_doping_per_cm3": [1e+18, 1e+19, 1e+20, 1e+21], "seebeck_coefficient_microvolt_per_K": {"300 K": [-531, -334, -149, -41], "600 K": [-620, -422, -230, -87], "900 K": [-681, -483, -289, -131]}, "seebeck_coefficient_with_scattering_by_density_of_states_microvolt_per_K": {"300 K": [-493, -296, -112, -11], "600 K": [-571, -373, -181, -34], "900 K": [-620, -422, -228, -64]}, "seebeck_coefficient_by_axis_microvolt_per_K": {"a": {"300 K": [-527, -330, -145, -40], "600 K": [-616, -418, -226, -87], "900 K": [-678, -480, -287, -133]}, "c": {"300 K": [-658, -457, -237, -46], "600 K": [-690, -491, -287, -84], "900 K": [-713, -514, -314, -111]}}, "conductivity_over_relaxation_time_1e18_per_ohm_m_s": {"300 K": [0.041, 0.41, 3.9, 29], "600 K": [0.036, 0.36, 3.5, 28], "900 K": [0.032, 0.32, 3.1, 27]}, "conductivity_over_relaxation_time_by_axis_1e18_per_ohm_m_s": {"a": {"300 K": [0.06, 0.6, 5.5, 38], "600 K": [0.051, 0.5, 4.8, 37], "900 K": [0.044, 0.44, 4.3, 36]}, "c": {"300 K": [0.0033, 0.035, 0.51, 9.6], "600 K": [0.0064, 0.065, 0.71, 8.6], "900 K": [0.0073, 0.073, 0.75, 7.5]}}, "fermi_level_above_the_conduction_band_bottom_eV": {"300 K": [-0.1, -0.04, 0.04, 0.23], "600 K": [-0.25, -0.13, 0.0, 0.22], "900 K": [-0.43, -0.25, -0.06, 0.19]}, "conductivity_mass_in_electron_masses": {"300 K": [0.68, 0.69, 0.73, 0.99], "600 K": [0.79, 0.79, 0.82, 1.0], "900 K": [0.88, 0.88, 0.9, 1.1]}, "seebeck_mass_in_electron_masses": {"300 K": [1.3, 1.3, 1.3, 1.4], "600 K": [1.3, 1.3, 1.3, 1.5], "900 K": [1.4, 1.4, 1.4, 1.7]}, "highest_power_factor_over_relaxation_time_1e10_W_per_m_K2_s": {"300 K": 8.6, "600 K": 22, "900 K": 45}, "doping_at_that_power_factor_per_cm3": {"300 K": 1e+20, "600 K": 4e+20, "900 K": 1e+21}, "seebeck_coefficient_at_that_power_factor_microvolt_per_K": {"300 K": -152, "600 K": -139, "900 K": -131}, "gap_of_these_bands_eV": 4.16}, "ground_state": {"method": "r²SCAN", "program": "dft", "energy_above_hull_meV_per_atom": 54, "magnetic_order": "none"}, "notes_on_the_results": {"notes": ["The bands have a gap of 4.16 eV, against a gap of 4.19 eV without spin–orbit coupling.", "Within 0.3 eV of their bottom, the conduction bands have minima at Γ (one valley) and at the zone-boundary point k = (0, 0, 1) (one valley, 0.04 eV higher). Here k is in the reciprocal axes of the conventional cell. Valleys with a barrier of under 15 meV between them count as one. Where two bands cross, the interpolation can make the crossing look like a valley.", "The sums count the calculated bands' states within 1.2 eV of the band edges, with BoltzTraP2's limit on the Fermi function's argument (fd._FD_XMAX) set to 60. For the second set, our script finds the mean squared velocity at each energy in bins of 0.005 meV, on up to eight randomly shifted k-meshes.", "BoltzTraP2 interpolated the bands from 310 k-points that symmetry leaves distinct, and misses further points near the edges by about 1 meV. The crystal's lattice planes lie up to 8.8 Å apart, so each k-point near a band edge was put on a line of 12 across the zone, at right angles to those planes. As a check, the sums were repeated with lines of half as many, and with a Fourier series that is smoother from one line to the next, each time with other random shifts. That changes the given tables of Seebeck coefficients and conductivities by 1% or less, with a coefficient's size taken as at least 86 μV/K and at most 500.", "The highest power factor is sought among the dopings of 10¹⁷ to 10²¹ per cm³ that give the coefficient the carriers' own sign, and leave the Fermi level within 0.5 eV of the gap. At 900 K it is still rising at one of those limits."]}, "run_times": {"this_property": ["r²SCAN+SOC single point with band energies, 3 runs (12 atoms, 64 k-points): from 14 s (bands at 30 k-points) to 24 s (bands at 48 k-points) on 16 vCPUs (Intel Xeon), summing to 61 s.", "r²SCAN+SOC single point with band energies (12 atoms, 64 k-points, bands at 160 k-points): 3.2 min on 4 vCPUs (Intel Xeon).", "BoltzTraP2, band interpolation and Boltzmann transport, 3 runs (12 atoms, 10 bands): from 17 s (310 irreducible k-points) to 18 s (190 irreducible k-points) on 4 vCPUs (AMD EPYC), summing to 53 s.", "BoltzTraP2, band interpolation and search for valleys (12 atoms, 10 bands, 156 irreducible k-points): 4 s on 4 vCPUs (AMD EPYC).", "Together these used 33 vCPU-minutes."]}}